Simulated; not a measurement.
{"formula": "NaN3", "space_group": "C2/m", "property": "dielectric response", "method": {"name": "r²SCAN perturbation theory, at 0 K", "program": "dft", "known_error": "In our tests against measurements, in r²SCAN, electronic permittivities of main-group and closed-shell compounds were typically 4% too high (65 crystals), and static ones under 20 were 4% off (85, mostly measured at room temperature)."}, "notes": ["The indices and the reflectance, at normal incidence, hold well below the gap and above the vibrations, and the polarisability is by Clausius and Mossotti's relation. A single permittivity is a mean over directions, and the single index and the reflectance follow from the mean electronic permittivity. The principal indices are listed lowest first, and the birefringence is their spread.", "Tensors have x along a and y in the plane of a and b, and a Born tensor is that of the atom at its site's listed position, with a row for each direction of the field. An element's sites are numbered in the structure's order.", "The listed frequencies are harmonic, at Γ and transverse, with each degenerate set given once. Stability away from Γ wasn't calculated.", "The remaining notes are on the crystal's structure and ground state.", "r²SCAN makes azides too stable beside N₂. So an azide can seem stable though the real one would release energy by giving off N₂.", "The gap in r²SCAN is typically 20 to 30% too narrow, by our tests."], "values": {"static_permittivity": 4.64, "electronic_permittivity": 2.33, "ionic_permittivity": 2.31, "refractive_index": 1.53, "principal_refractive_indices": [1.372, 1.384, 1.79], "birefringence": 0.417, "reflectance_below_the_gap": 0.044, "electronic_polarisability_Å3_per_formula_unit": 4.11, "static_permittivity_tensor": [[3.68, 0, 0.52], [0, 3.63, 0], [0.52, 0, 6.62]], "electronic_permittivity_tensor": [[2.01, 0, 0.34], [0, 1.88, 0], [0.34, 0, 3.11]], "born_charges_e": [{"site": "Na", "mean": 1.19, "tensor": [[1.03, 0, 0.15], [0, 1.03, 0], [0.02, 0, 1.52]]}, {"site": "N1", "mean": 1.03, "tensor": [[0.29, 0, 0.8], [0, -0.01, 0], [0.91, 0, 2.81]]}, {"site": "N2", "mean": -1.11, "tensor": [[-0.66, 0, -0.48], [0, -0.51, 0], [-0.47, 0, -2.16]]}], "infrared_active_frequencies_cm-1": [189, 190, 223, 655, 656, 2189], "permittivity_that_each_adds": [0.57, 0.61, 1.02, 0.01, 0.01, 0.08], "other_optical_frequencies_cm-1": [128, 166, 1396], "highest_polar_longitudinal_frequency_cm-1": 2272}, "measured": ["Measured on NaN3 (R-3m): electronic permittivity 2.2.", "Measured on NaN3 (R-3m): refractive index 1.38 (in the basal plane).", "Measured on NaN3 (R-3m): refractive index 1.52 (along c).", "Measured on NaN3 (R-3m): size of the birefringence 0.36 (at 589 nm).", "Measured on NaN3 (R-3m): static permittivity 6.4."], "structure": {"cell": {"a": 6.126, "b": 3.651, "c": 5.2, "beta": 105.74}, "sites": [["Na", "2a", 0, 0, 0], ["N", "2d", 0, 0.5, 0.5], ["N", "4i", 0.3941, 0, 0.2753]], "relaxed_in": "r²SCAN", "starting_structure": "a calculated one from the Materials Project"}, "ground_state": {"method": "r²SCAN", "program": "dft", "energy_above_hull_meV_per_atom": 0, "magnetic_order": "none"}, "notes_on_the_results": {"notes": ["Of the 2.31 that the ions add to the mean permittivity, 1.02 comes from the vibration at 223 cm⁻¹ (kinetic energy 65% Na and 35% N), 0.61 from that at 190 cm⁻¹ (65% Na and 35% N) and 0.57 from that at 189 cm⁻¹ (65% Na and 35% N). The polar vibrations' mean frequency, weighted by what each adds and taken over inverse squares, is 207 cm⁻¹.", "The lowest optical vibration's kinetic energy is 100% N, and the highest one's 100% N.", "The structure's symmetry forbids piezoelectricity."]}, "run_times": {"this_property": ["r²SCAN DFPT Γ-point phonons, permittivity and Born charges with their ground state (4 atoms, 192 k-points, further k-points of its own for the field's response): 10 s on 16 vCPUs (Intel Xeon)."]}}